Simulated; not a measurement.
{"formula": "LiBr3", "space_group": "R-3m", "property": "effective masses", "method": {"name": "r²SCAN+rVV10 without spin–orbit coupling or phonons, as the bare bands' conductivity masses, averaged over each edge's carriers at 300 K", "program": "The DFT code and BoltzTraP2 26.3.1", "known_error": "In our tests against HSE06 with spin–orbit coupling, r²SCAN's mean masses were 8% off for the electrons of 12 semiconductors and 13% off for the holes of nine, which were mostly too light."}, "notes": ["A carrier's mass is the harmonic mean over directions.", "The distance to the next band is the least at one k-point, among the states within 0.1 eV of the edge.", "Spin–orbit coupling splits a degenerate valence top, and can make the holes' density-of-states mass lighter.", "Coordinates of k are in the reciprocal axes of the conventional cell.", "The remaining notes are on the crystal's structure and ground state.", "The gap of a halide in r²SCAN+rVV10 is typically 25 to 35% too narrow, by our tests."], "values": {"electron_mass_mₑ": 0.36, "electron_masses_by_direction_mₑ": {"in the ab plane": 2.5, "along c": 0.13}, "electron_density_of_states_mass_mₑ": 0.88, "effective_density_of_conduction_states_at_300_K_per_cm3": 2.1e+19, "conduction_bottom_at": "zone-boundary point k = (0, 0, 1.5)", "distance_to_the_next_conduction_band_eV": 3.83, "hole_mass_mₑ": 1.9, "hole_masses_by_direction_mₑ": {"in the ab plane": 1.9, "along c": 1.8}, "hole_density_of_states_mass_mₑ": 5.4, "effective_density_of_valence_states_at_300_K_per_cm3": 3.1e+20, "valence_top_at": "Γ", "distance_to_the_next_valence_band_eV": 0.0}, "structure": {"cell": {"a": 4.036, "c": 23.472}, "sites": [["Li", "3a", 0, 0, 0], ["Br", "3b", 0, 0, 0.5], ["Br", "6c", 0, 0, 0.3915]], "relaxed_in": "r²SCAN+rVV10", "starting_structure": "a calculated one from the Open Quantum Materials Database"}, "ground_state": {"method": "r²SCAN+rVV10", "program": "dft", "energy_above_hull_meV_per_atom": 40, "magnetic_order": "none"}, "notes_on_the_results": {"notes": ["Two bands meet at the valence top, to within 5 meV.", "The remaining notes are on the crystal's structure and ground state.", "An estimate puts this formula's other structure higher. It rests on a stored DFT result in the DFT code's r²SCAN, shifted by a fit to the scale of the DFT code's r²SCAN+rVV10. Only the shift depends on a structure that a learned potential relaxed."]}, "run_times": {"this_property": ["r²SCAN+rVV10 single point with band energies, 7 runs (4 atoms, 100 k-points): from 5 s (bands at 1 k-point) to 17 s (bands at 320 k-points) on 4 vCPUs (Intel Xeon), summing to 74 s.", "BoltzTraP2, band interpolation and Boltzmann transport (4 atoms, 3 bands, 633 irreducible k-points): 47 s on 4 vCPUs (AMD EPYC).", "Together these used 8.1 vCPU-minutes."]}}